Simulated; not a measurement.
{"formula": "Ba3ZnRu2O9", "space_group": "P6_3/mmc", "property": "surface energy and band edges", "of": {"face": "(1 0 -1 0)", "termination": "half a plane of Ba2Zn2, with O at 0.16 Å beneath it as cut"}, "method": {"name": "r²SCAN on a slab, with HSE06 for the band edges that are marked so", "program": "dft", "known_error": "Magnets with a gap are untested, and on ten faces of other crystals ionisation energies were on average 0.8 eV too low in r²SCAN and 0.4 eV off in HSE06, and up to 1.7 and 1.1 too low."}, "notes": ["The slab was started in the crystal's magnetic order, and no other was tried at the face.", "The band edges are the crystal's own, and leave out the face's states in the gap.", "The moments are sizes, for each element's outermost atoms, however deep those lie. Each is within a sphere whose radius is about 0.4 of its atom's shortest bond, so a change in that bond at the face changes the value by that alone.", "The cut leaves half of one plane on each side, and a face that ends in a whole plane can have very different values.", "The cut breaks 24.4 Ba–O (2.89 to 2.92 Å) and 7.3 Zn–O (2.09 Å) bonds per nm², for the two new faces together.", "The slab's atoms weren't shaken in DFT, so any distortion that orders the orbitals at the face may have been missed. In our tests with a U on six faces whose ions have a choice of orbitals, shaking lowered two surface energies, by 12 and 23%.", "The slab is bare and stoichiometric. A learned potential (PET-OMat) chose its cut and starting positions, from which r²SCAN relaxed it, with its middle held. A reconstruction may have been missed.", "The remaining notes are on the crystal's structure and ground state.", "r²SCAN can choose the wrong magnetic order, or give one to a crystal that really has none."], "caution": "The crystal's structure or ground state is in some doubt; see the notes after the results.", "structure": {"cell": {"a": 5.779, "c": 14.187}, "sites": [["Ba", "2b", 0, 0, 0.25], ["Ba", "4f", "1/3", "2/3", 0.0898], ["Zn", "2a", 0, 0, 0], ["Ru", "4f", "1/3", "2/3", 0.654], ["O", "6h", 0.5164, 0.0328, 0.25], ["O", "12k", 0.1716, 0.3432, 0.5838]], "relaxed_in": "r²SCAN", "starting_structure": "a calculated one from the Materials Project", "slab": {"atoms": 120, "thickness_A": 20.0, "surface_cell": {"a": 5.78, "b": 14.19, "gamma": 90.0}}}, "values": {"surface_energy_J_per_m2": 0.9, "ionisation_energy_eV": 4.24, "electron_affinity_eV": 2.84, "ionisation_energy_hse06_eV": 5.22, "electron_affinity_hse06_eV": 2.51, "gap_at_face_eV": 0.93, "filled_surface_states_above_valence_top_eV": 0.48, "tensile_surface_stress_averaged_over_directions_N_per_m": 0.1, "outer_atoms_move_out_from_slab_middle_A": {"Ba": -0.15, "Zn": -0.62}, "moment_within_spheres_of_topmost_atoms_μB": {"Ru": 1.39}, "their_moment_within_spheres_in_the_crystal_μB": {"Ru": 1.41}}, "ground_state": {"method": "r²SCAN", "program": "dft", "energy_above_hull_meV_per_atom": 0, "magnetic_order": "antiferromagnetic"}, "notes_on_the_results": {"notes": ["The remaining notes are on the crystal's structure and ground state.", "Without a U, the gap in r²SCAN of a compound with moments on an open d shell can be several times too narrow.", "The ground state leaves out spin–orbit coupling, which is strong on Ru, and can change or remove the moments, and with them the order and any gap."]}, "run_times": {"this_property": ["The learned potential PET-OMat, first guess at the structure, which DFT may not use (30 atoms): 14 s on 4 vCPUs (AMD EPYC).", "The learned potential PET-OMat, screening and relaxations of candidate slabs, 4 runs: from 64 s (at most 96 atoms, 1 face) to 11 min (at most 200 atoms, 9 faces) on 16 vCPUs, summing to 18 min.", "r²SCAN relaxation in a fixed cell, 6 runs (spin-polarised, cell with vacuum): from 68 s (60 atoms, 6 k-points, 7 steps) to 13 min (90 atoms, 21 k-points, 7 steps) on 16 vCPUs, summing to 39 min.", "r²SCAN relaxation in a fixed cell (150 atoms, 21 k-points, spin-polarised, cell with vacuum, 7 steps): 26 min on 32 vCPUs (Intel Xeon).", "r²SCAN single point, 16 runs (spin-polarised): from 36 s (60 atoms, 6 k-points, cell with vacuum) to 13 min (90 atoms, 40 k-points, cell with vacuum) on 16 vCPUs, summing to 62 min.", "r²SCAN single point, 2 runs (30 atoms, spin-polarised): 42 s (32 k-points) and 2.5 min (48 k-points) on 4 vCPUs (Intel Xeon).", "r²SCAN single point, 3 runs (150 atoms, 40 k-points, spin-polarised, cell with vacuum): 18 to 37 min each on 32 vCPUs (Intel Xeon), summing to 86 min.", "r²SCAN single point with band energies, 2 runs (120 atoms, bands at 18 k-points, spin-polarised, cell with vacuum): 5.9 min (15 k-points) and 11 min (10 k-points) on 16 vCPUs.", "r²SCAN single point with band energies (30 atoms, 32 k-points, bands at 1 k-point, spin-polarised): 52 s on 4 vCPUs (Intel Xeon).", "HSE06 single point (30 atoms, 32 k-points, spin-polarised): 57 s on 16 vCPUs (AMD EPYC).", "HSE06 single point, 2 runs (6 k-points, spin-polarised, cell with vacuum): 5.2 min (60 atoms) and 21 min (90 atoms) on 16 vCPUs (Intel Xeon).", "HSE06 single point (90 atoms, 8 k-points, spin-polarised, cell with vacuum): 14 min on 32 vCPUs (AMD EPYC).", "Together these used 111 vCPU-hours.", "These runs were for 5 cuts of its faces together."]}}